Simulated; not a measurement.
{"formula": "Ti3C2S", "space_group": "P6_3/mmc", "property": "optical response and colour of a metal", "method": {"name": "r²SCAN", "program": "dft", "known_error": "In our tests on 21 metals, its reflectance near 633 nm missed the measured one by 4 percentage points in the median, but by 19 to 28 in copper, TiN and AuAl₂, and in an earlier test by 38 in VN."}, "notes": ["The spectrum is that of independent particles, without local fields or spin–orbit coupling. The free electrons' damping isn't calculated, but taken as 0.1 eV. The transitions between bands are smeared by 0.1 eV, and their lifetimes, which would smooth peaks and dips, are left out.", "A reflectance is a flat surface's at normal incidence, and the colour is that of its mirror reflection in daylight. They and ε are means over polarisations. The film is free-standing and has that mean ε, and the sunlight is AM1.5G. The sphere is far smaller than the wavelength, and a value for a range is a mean over photon energy. The dip is the lowest clear local minimum from 390 to 750 nm, and its place is only rough.", "The lowest plasmon is taken as the first energy at which ε₁ rises through zero with an ε₂ under 2, or under 5 if that zero is sharp. The strongest peak of energy loss can lie far higher. Over 8 eV ε₁ often grazes zero, so the plasmon can be many eV wide, and another zero could have counted. Its energy hasn't been tested against measurement."], "values": {"unscreened_plasma_energy_of_free_electrons_eV": 2.5, "least_unscreened_plasma_energy_over_polarisations_eV": 2.26, "polarisation_of_plasmon_and_onset": "across c", "lowest_plasmon_eV": 22.44, "interband_onset_eV": null, "reflectance_percent": {"450 nm": 41, "550 nm": 40, "633 nm": 47, "650 nm": 48}, "permittivity_at_633_nm": {"ε1": 1.1, "ε2": 15}, "dip_in_reflectance": {"wavelength_nm": 410, "reflectance_percent": 39}, "interband_ε2": {"0.5 eV": 66, "0.75 eV": 49, "1 eV": 31, "1.25 eV": 28, "1.5 eV": 22, "2 eV": 14, "3 eV": 10, "5 eV": 11}, "colour_CIELAB": {"L*": 71, "a*": 4, "b*": 2, "C*": 4}, "sunlight_absorbed_by_an_opaque_piece_percent": 48, "daylight_through_a_10_nm_film_percent": 33, "width_of_hyperbolic_range_eV": 0.0, "absorption_of_a_small_sphere_in_water_um2_per_um3": {"400 to 700 nm": 15, "700 to 1350 nm": 6.1}, "mean_interband_ε2_from_800_to_2500_nm": 38}, "structure": {"cell": {"a": 3.165, "c": 16.159}, "sites": [["Ti", "2a", 0, 0, 0], ["Ti", "4f", "1/3", "2/3", 0.1433], ["C", "4f", "1/3", "2/3", 0.5781], ["S", "2b", 0, 0, 0.25]], "relaxed_in": "r²SCAN", "starting_structure": "a calculated one from the Open Quantum Materials Database"}, "ground_state": {"method": "r²SCAN", "program": "dft", "energy_above_hull_meV_per_atom": 0, "magnetic_order": "none"}, "notes_on_the_results": {"notes": ["The free electrons' plasma energy is 2.50 eV (2.6 across c and 2.3 along c). The plasmon is given for light polarised across c, where the crystal conducts best. That polarisation's ε₁ first rises through zero at 0.37 eV, but with an ε₂ of 91 that is too damped to count as a plasmon. The lowest zero that is sharp, or has little loss, is the plasmon at 22.44 eV.", "Up to 8 eV, the mean ε₂ of the transitions between bands has local peaks of 15 at 3.7 eV and 8.9 at 7.0 eV. For light polarised across c, the ε₂ of the transitions between bands is already over 1 at 0.3 eV, the lowest energy that is looked at, so no onset is given. A clear window, in which it stays under 1 just above the plasmon, is looked for only where the plasmon lies under 5 eV.", "At 633 nm, by axis, ε is 0.36 + 11i across c and 2.5 + 23i along c. Depending on the polarisation, it reflects 43% across c and 54% along c, a contrast of 11 points.", "The absorption of a small sphere of it in water has no strong, clear peak between 0.5 and 5 eV, but rises to 46 μm² per μm³ by 5 eV. The sphere's plasmon needs ε₁ near −3.5 and a small ε₂.", "From 0.48 eV to 1.92 eV, ε₁ is negative for one polarisation and positive for another, and that is the widest of several such stretches. But to count as hyperbolic it has to be larger in size than ε₂ in both, and no such range is 0.05 eV wide. Within that stretch it comes nearest at 0.90 eV, where ε is −10 + 38i across c and 9.1 + 41i along c."]}, "run_times": {"this_property": ["r²SCAN single point with independent-particle optics (12 atoms, 588 k-points, 76 empty bands): 30 min on 4 vCPUs (AMD EPYC)."]}}